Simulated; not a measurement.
{"formula": "Mg2B24C", "space_group": "P-4n2", "property": "point defect", "of": {"defect": "interstitial H"}, "method": {"name": "r²SCAN supercell at one k-point, searched from several starting structures in PBEsol, corrected for its size, and set against HSE06's band edges", "program": "VASP 6.6.1, with our DFT code for the band edges and the permittivity, and pydefect 0.10.1 for the correction", "known_error": "Hydrogen's levels were 0.07 eV from measured ones on average in eight semiconductors, though in wide gaps it came out deep where a shallow state is also seen; formation energies were 0.5 eV off for Schottky and Frenkel pairs, nearly all in halides, and a like calculation of neutral oxygen vacancies was 0.8 eV off."}, "notes": ["Charges from +1 to −1 were calculated, in a supercell of 108 atoms whose images lie 10.2 Å apart. There, at one mean-value k-point, away from Γ, VASP relaxed twelve defect structures with PBEsol, and then, with r²SCAN, the best at each charge that the defect held. A relaxation stops, often at its first step in the second functional, once it is predicted to gain under 4 meV more in the first or 8 meV in the second, and that gain is counted. One that runs out of steps may have up to 50 meV left. The size correction (after Kumagai and Oba) uses a static permittivity of 10.2.", "H₂ is taken as no richer than at 1000 K and 1 bar, and all else is at 0 K.", "Only its likeliest places were calculated, so a lower one may have been missed. Only the nearest neighbours are listed, so longer bonds may be left out. HSE06 often makes so wide a gap too narrow, by a few tenths of an eV or, in the widest, by over 2 eV, so levels may lie further from one edge or both than is given, and one just inside the true gap may be missed. The edges' error also passes into the formation energies of charged states, and of those with a shallow or localised carrier.", "The remaining notes are on the crystal's structure and ground state.", "The gap in r²SCAN is typically 20 to 30% too narrow, by our tests."], "caution": "Some of these results are doubtful; see the notes after them.", "values": {"host_band_gap_eV": 3.39, "stable_charges": [1, 0, -1], "transition_levels": [{"charges": "+1/0", "above_valence_band_eV": 2.35, "below_conduction_band_eV": 1.04}, {"charges": "0/-1", "above_valence_band_eV": 2.87, "below_conduction_band_eV": 0.52}], "formation_energy_with_fermi_level_at_valence_band_top_eV": {"+1": 0.68, "0": 3.03, "-1": 5.9}, "formation_energy_with_fermi_level_in_mid_gap_eV": 2.38, "growth_for_these_energies": {"favours_the_defect": "most", "chemical_potentials_from_elements_at_0_K_eV": {"H": -0.71}, "in_equilibrium_with": ["H₂ gas at 1000 K and 1 bar"]}, "unpaired_electrons": {"+1": 0, "0": 1, "-1": 0}, "capture_of_a_carrier": {"charge_before": 0, "captures": "hole", "zero_phonon_line_eV": 2.35, "relaxation_energy_eV": 0.47, "mean_phonon_energy_meV": null, "huang_rhys_factor": null, "classical_barrier_to_nonradiative_capture_eV": null, "emission_peak_if_radiative_eV": 1.88, "emission_width_at_300_K_eV": 0.45}}, "structure": {"cell": {"a": 8.947, "c": 5.077}, "sites": [["Mg", "2a", 0, 0, 0], ["Mg", "2c", 0, 0.5, 0.25], ["B", "8i", 0.0778, 0.2407, 0.9153], ["B", "8i", 0.0797, 0.3252, 0.5985], ["B", "8i", 0.0926, 0.7692, 0.0874], ["B", "8i", 0.0985, 0.6938, 0.4164], ["B", "8i", 0.116, 0.1283, 0.6245], ["B", "8i", 0.2354, 0.2514, 0.4149], ["C", "2b", 0, 0, 0.5]], "relaxed_in": "r²SCAN", "starting_structure": "a calculated one from the Materials Project"}, "ground_state": {"method": "r²SCAN", "program": "our DFT code", "energy_above_hull_meV_per_atom": 0, "magnetic_order": "none"}, "notes_on_the_results": {"notes": ["Aligned by the mean electrostatic potential, HSE06's valence-band top lies 0.50 eV below r²SCAN's, and its conduction-band bottom 0.15 eV above r²SCAN's, whose gap is 2.74 eV with the supercell's settings. Unless it is said below, a deep level stays put while those edges move, so its depth changes by that edge's shift.", "At a charge of +1, it has 2 B at 1.25 Å. At a charge of 0, with one unpaired electron and 43% of the atoms' spin on one B and one H, it has 1 B at 1.26 Å. At a charge of −1, it has 1 B at 1.23 Å.", "At a charge of 0 the defect can capture a hole from the valence-band top, which frees 2.35 eV. The atoms then rearrange, by 2.7 amu^½ Å in mass-weighted distance, and give 0.47 eV to phonons, so the emission peaks at 1.88 eV. Of that relaxation, 0.04 eV is the correction for the cell's size, mostly for the ions' polarisation beyond it. The motion and its forces are only those within the cell. An atom moves by 1.5 Å or more, so that distance is too long if a like site lies nearer. By the forces that set off that motion, the phonons' mean energy is 65 meV, and so the Huang–Rhys factor is 7.3. That makes the band 0.41 eV wide at half its height in the cold, and 0.45 eV at 300 K. The two states' parabolas cross 1.9 eV up, which is the classical barrier to capture without light. Any error in HSE06's gap passes into these energies. One pair of parabolas doesn't describe so long a move, so the phonons' energy, the Huang–Rhys factor and the barrier can't be trusted. In our tests in GaN, this method's emission peaks were 0.15 to 0.9 eV too low."]}, "run_times": {"this_property": ["Our DFT code, r²SCAN single point (54 atoms, 24 k-points): 19 s on 4 vCPUs (AMD EPYC).", "Our DFT code, HSE06 single point with band energies (54 atoms, 45 k-points, bands at 1 k-point): 2.7 min on 16 vCPUs (AMD EPYC).", "Our DFT code, r²SCAN single point with band energies (54 atoms, 54 k-points, bands at 4 k-points): 11 s on 16 vCPUs (AMD EPYC).", "Our DFT code, r²SCAN DFPT Γ-point phonons, permittivity and Born charges with their ground state (54 atoms, 54 k-points, further k-points of its own for the field's response): 3.8 min on 16 vCPUs (AMD EPYC).", "pydefect, finite-size charge corrections, 14 runs: 2 to 3 s each on 4 vCPUs, summing to 33 s.", "Its runs, timed or not, include those on the perfect crystal, and any on an element, but not those behind its hull of competing phases."]}}